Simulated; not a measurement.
{"property": "migration barrier of a dopant or an impurity", "host": "BN", "host_structure": "zinc-blende", "guest": "Au", "defect": "interstitial Au", "charge": 1, "unpaired_electrons": 0, "choice_of_charge": "A rough first look in r²SCAN tried the charges +3, +1 and −1. This one was taken as the lowest of those over part of the gap. It needn't be the stable one at a given Fermi level.", "definition": "The highest point of the lowest path that was found on which the guest can travel without end in at least one direction, counted from the defect's lowest form (a form is a relaxed local minimum), at a fixed charge and spin. As for diffusion in equilibrium, the path needn't pass through that form, though a guest that starts there has to get out of it first. The guest may take a host atom's site while that atom stays beside it (within 3.3 Å for the lowest form, unless the path has a lower one, and about 4.7 Å on the way, or 0.3 Å more in the larger cell). It leaves out the energy to form the defect, and any trapping at others.", "method": "Plane-wave PAW DFT in our DFT code, on the host's r²SCAN lattice, with the supercell fixed and all atoms free. Forms were relaxed from many starts and joined by climbing-image elastic bands, in r²SCAN at 420 eV, in 128 sites with one mean-value k-point. The search then went on from its low forms and hops in 432 sites with the Γ point. In all it took 158 relaxations and 125 bands in r²SCAN. r²SCAN's barrier is from single points on the deciding structures, at 520 eV with one mean-value k-point. HSE06's adds to each of those the change from r²SCAN to HSE06 in the 128-site cell, where both relaxed the forms and the bands. HSE06 had no search of its own. The barrier has no spin polarisation. Single points at 420 eV, with the searches' k-points, then tested the lowest form and the highest saddle against r²SCAN's triplet and, if that lay under 2.5 eV above, against a start with opposite spins. Warnings about magnetism can come from those. A charged cell has a uniform background, and no correction, which would nearly cancel in a barrier. There is no zero-point, thermal, spin–orbit or added dispersion term.", "known_errors": "Against measured barriers of interstitials, r²SCAN missed 13 in covalent semiconductors, mostly silicon, by 0.11 eV on average (at worst 0.75 too low); 5 of H, Li and He in TiO₂, SnO₂ and In₂O₃ by 0.42 eV on average (at worst 1.15 too low); and 10 loosely measured ones, most in nitrides, by 0.43 eV on average (at worst 1.15 too low). HSE06 did about as well. None was of a halogen or in HfO₂, ZrO₂ or Al₂O₃, and a measured barrier can include trapping or be along a harder direction. The search can miss a lower form or path. A second one, with other random starts and twice the effort, moved 3 of 97 barriers by over 0.1 eV. VASP, on the same structures, came within 0.02 eV of 18 r²SCAN barriers of closed-shell defects in hosts with a gap, on average, and 0.11 at worst.", "migration_barrier_eV": {"r2SCAN": 3.71, "HSE06": 3.61}, "r2SCAN_barrier_is_for_travel": "in all three dimensions", "directions": {"about": "These are r²SCAN's as relaxed, and those by extent count from form A. Directions and planes are in the conventional cell, and stand for their equivalents, which together may span more dimensions than one path does. All but the lowest had a lighter search, and so are upper bounds.", "r2SCAN_barriers_by_extent_of_travel_eV": {"in all three dimensions": 3.82}, "if_it_never_rests_on_a_host_site": {"r2SCAN_barrier_eV": 2.6, "from_a_form_whose_r2SCAN_energy_is_eV": 2.93, "which_is": "Au 0.8 Å from a site of B, with a displaced B atom 1.8 Å from it. Nearest to the guest are 1 B at 1.75 Å and 2 N at 1.82 Å."}}, "path": {"about": "Structures and energies here are r²SCAN's as relaxed, before the final single points, and energies count from form A. A letter stands for all of a form's copies by symmetry, and a hop may be taken either way. Up to five of the lowest forms are listed, with those on the path. Other atoms than those named may lie well off their sites.", "forms": {"A": {"r2SCAN_energy_eV": 0.0, "is": "Au on a site of N, with a displaced N atom 2.6 Å from it. Nearest to the guest are 4 B at 1.96 to 2.02 Å and 1 N at 2.15 Å."}, "B": {"r2SCAN_energy_eV": 1.44, "is": "Au on a site of B, with a displaced B atom 2.0 Å from it. Nearest to the guest are 4 N at 1.97 to 1.98 Å and 1 B at 2.02 Å."}, "C": {"r2SCAN_energy_eV": 1.75, "is": "Au 0.5 Å from a site of N, with a displaced N atom 2.9 Å from it. Nearest to the guest are 4 B at 1.98 to 2.02 Å, 1 N at 2.21 Å and 2 N at 2.42 to 2.46 Å."}, "D": {"r2SCAN_energy_eV": 1.78, "is": "Au on a site of N, with a displaced N atom 2.1 Å from it. Nearest to the guest are 4 B at 1.90 to 1.96 Å and 1 N at 2.12 Å."}, "E": {"r2SCAN_energy_eV": 2.68, "is": "Au on a site of B, with a displaced B atom 1.9 Å from it. Nearest to the guest are 4 N at 1.91 to 2.08 Å and 1 B at 1.92 Å."}, "F": {"r2SCAN_energy_eV": 2.93, "is": "Au 0.8 Å from a site of B, with a displaced B atom 1.8 Å from it. Nearest to the guest are 1 B at 1.75 Å and 2 N at 1.82 Å."}, "G": {"r2SCAN_energy_eV": 3.21, "is": "Au between the sites. Nearest to the guest are 3 N at 1.93 Å, 3 B at 1.94 Å, 1 B at 2.35 Å and 1 N at 2.36 Å."}}, "hops": [{"hop": 1, "between": ["B", "E"], "largest_moves": "B by 1.8 Å", "r2SCAN_energies_along_it_eV": [1.44, 1.7, 2.38, 2.89, 3.09, 2.9, 2.68]}, {"hop": 2, "between": ["E", "F"], "largest_moves": "B by 0.8 Å and Au by 0.6 Å", "r2SCAN_energies_along_it_eV": [2.68, 2.87, 3.06, 2.98, 2.93]}, {"hop": 3, "between": ["F", "G"], "largest_moves": "Au by 0.8 Å, N by 0.7 Å and B by 0.7 Å", "r2SCAN_energies_along_it_eV": [2.93, 3.19, 3.45, 3.82, 3.21], "is_the_highest": true}], "a_sequence_of_hops_that_repeats": [1, 2, 3, 3, 2, 1], "at_the_highest_saddle": "Nearest to the guest are 3 B at 1.84 to 2.07 Å and 3 N at 1.84 to 1.99 Å.", "r2SCAN_top_of_the_lowest_path_found_that_passes_through_A_as_relaxed_eV": 5.25}, "r2SCAN_as_relaxed_by_sites_in_the_supercell_eV": {"128": 3.78, "432": 3.82, "128, for the larger cell's form and saddle": 3.78}, "structures": {"about": "The cells are the host's r²SCAN ones. The atoms are those within 4.5 Å of the guest, in Å from it, as r²SCAN relaxed them. The saddle needn't lie beside the lowest form.", "space_group": "F-43m (216)", "conventional_cell_ang": [[3.61, 0.0, 0.0], [0.0, 3.61, 0.0], [0.0, 0.0, 3.61]], "supercell_ang": [[0.0, 10.829, 10.829], [10.829, 0.0, 10.829], [10.829, 10.829, 0.0]], "lowest_form": ["Au 0.00 0.00 0.00", "B 0.95 1.21 1.21", "B -1.20 -0.91 1.27", "B -1.20 1.27 -0.91", "B 1.42 -1.01 -1.01", "N -0.63 -1.45 -1.45", "N 1.88 0.22 -1.67", "N 1.88 -1.67 0.22", "N 0.61 -1.78 -1.78", "N -0.09 2.01 -1.67", "N -0.09 -1.67 2.01", "N -2.05 0.27 -1.68", "N -2.05 -1.68 0.27", "N 1.78 2.02 0.18", "N 1.78 0.18 2.02", "N -1.92 2.01 0.17", "N -1.92 0.17 2.01", "N -0.06 2.01 2.01", "B -1.17 -0.66 -2.55", "B -1.17 -2.55 -0.66", "B 0.83 1.06 -2.56", "B 0.83 -2.56 1.06", "B 2.72 1.11 -0.73", "B 2.72 -0.73 1.11", "B -2.88 -0.71 -0.71", "B 0.84 2.90 -0.73", "B 0.84 -0.73 2.90", "B -2.82 1.08 1.08", "B -0.97 2.90 1.08", "B -0.97 1.08 2.90", "N -0.08 0.14 -3.41", "N -0.08 -3.41 0.14", "N 3.58 0.18 0.18", "N -3.73 0.19 0.19", "N -0.07 3.78 0.17", "N -0.07 0.17 3.78", "B 2.75 -0.76 -2.64", "B 2.75 -2.64 -0.76", "B 1.05 -2.69 -2.69", "B -0.99 2.91 -2.58", "B -0.99 -2.58 2.91", "B -2.88 1.12 -2.58", "B -2.88 -2.58 1.13", "B 2.67 2.91 1.08", "B 2.67 1.08 2.91", "B -2.83 2.92 -0.74", "B -2.83 -0.75 2.92", "B 0.84 2.90 2.90", "N 3.59 -1.66 -1.66", "N -1.93 -1.63 -3.47", "N -1.94 -3.47 -1.63", "N 1.74 1.97 -3.44", "N 1.74 -3.44 1.97", "N 1.87 -1.68 -3.56", "N 1.87 -3.56 -1.68", "N -3.72 -1.63 -1.63", "N 3.58 1.99 -1.64", "N 3.58 -1.64 1.99", "N -1.90 1.99 -3.46", "N -1.90 -3.46 1.99", "N 1.74 3.78 -1.64", "N 1.74 -1.64 3.78", "B 0.85 -0.77 -4.35", "B 0.85 -4.35 -0.77"], "highest_saddle": ["Au 0.00 0.00 0.00", "B -0.12 0.64 1.72", "N -1.61 -0.87 0.21", "N 0.81 1.69 0.32", "B -0.60 -1.79 -0.43", "N 0.90 -0.30 -1.75", "B 1.85 0.45 -0.80", "B -2.20 0.36 -0.63", "N -1.14 1.38 -1.53", "B 1.57 -1.36 1.25", "N 0.72 -0.44 2.30", "B -0.21 2.39 -0.59", "N 0.61 -2.37 0.36", "B -0.18 0.50 -2.49", "N 2.52 -0.45 0.30", "N -1.17 1.42 2.25", "B -2.21 -1.49 1.34", "N -1.21 -2.37 -1.57", "B 1.66 2.37 1.27", "N -2.94 1.32 0.33", "B 1.62 -1.37 -2.45", "B -2.04 2.26 1.23", "N 2.59 1.44 -1.55", "N -1.17 -2.29 2.18", "N -1.14 3.18 0.33", "B -0.26 -1.38 3.11", "N -3.03 -0.48 -1.55", "B -2.07 -1.37 -2.43", "B -0.27 -3.23 1.29", "N -1.13 -0.45 -3.30", "B 1.63 0.48 3.13", "N 2.50 1.37 2.15", "B 1.56 -3.19 -0.59", "N 0.69 3.21 -1.52", "B 3.40 0.47 1.23", "N 2.47 -2.26 -1.48", "N 0.69 1.41 -3.36", "B 1.59 2.31 -2.43", "B 3.40 -1.38 -0.59", "N -2.99 -0.47 2.18", "B -2.08 0.44 3.10", "B -2.05 2.27 -2.40", "B -0.22 2.33 3.12", "N -3.08 -2.38 0.35", "N 0.68 3.21 2.18", "B -2.15 -3.26 -0.57", "N 2.46 -2.25 2.13", "B -0.24 -3.20 -2.42", "N 0.67 -2.27 -3.30", "B -3.86 0.43 1.24", "N 2.54 3.23 0.33", "N -1.15 -0.46 3.97", "B 3.43 2.31 -0.58", "B -3.91 -1.40 -0.58", "N 2.53 -0.45 -3.35", "B 3.44 0.46 -2.45", "N 0.68 1.38 3.98", "N -1.18 -4.10 0.34", "B -0.23 4.09 1.25", "N 0.66 -4.08 -1.49", "B -0.23 -1.36 -4.20", "B 1.59 4.10 -0.58", "B -3.85 2.25 -0.58"]}, "warnings_in_any_run_including_those_set_aside": {"cutoff_below_recommended": "The cutoff of 420 eV is below the recommended 500 eV.", "lost_moment": "An atom or the cell lost its initial magnetic moment.", "neb_end_point": "The last end point is at least 0.249 eV higher than another geometry on the same side of the energy maximum, so the barrier from this end point is underestimated.", "barrier_in_doubt": "The path is highest at an end point, so it has no barrier, to the accuracy of force_tolerance.", "neb_electronic_states": "The barrier may be based on energies from two different electronic states."}, "run_times": ["a first look at one charge, with several r²SCAN relaxations side by side, in our DFT code (129 atoms): 227 s on 16 vCPUs (AMD EPYC).", "a stretch of the search, which is many r²SCAN relaxations and elastic bands, in our DFT code, 3 runs (129 to 433 atoms): 1,677 to 6,270 s each on 16 vCPUs (AMD EPYC).", "r²SCAN single point, in our DFT code, 2 runs (129 atoms): 14 s each on 16 vCPUs (AMD EPYC).", "r²SCAN single point, at the higher cutoff and on the finer mesh, in our DFT code, 2 runs (433 atoms): 59 to 62 s each on 16 vCPUs (AMD EPYC).", "relaxations in r²SCAN and then in HSE06, in our DFT code (129 atoms): 55 s on 16 vCPUs (AMD EPYC).", "elastic bands in r²SCAN and then in HSE06, with their ends' relaxations, in our DFT code (129 atoms): 284 s on 16 vCPUs (AMD EPYC).", "HSE06 single point, in our DFT code (129 atoms): 34 s on 16 vCPUs (AMD EPYC).", "r²SCAN single points that test a closed shell against spin-polarised states, in our DFT code, 3 runs (129 to 433 atoms): 44 to 199 s each on 16 vCPUs (AMD EPYC)."]}